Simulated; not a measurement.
{"material": "amorphous SiO₂/largely crystalline HfO₂ with an oxide layer of 75% Cs and 25% Ga", "family": "dipole layers between amorphous silica and largely crystalline hafnia", "design": {"dopant": "Ga", "codopant": "Cs", "share": 75}, "added_cations_1e14_per_cm2": {"Cs": 5.44, "Ga": 1.81}, "method": "Learned potentials made this structure. NEP89 quenched the two films, and PET-MAD relaxed them, and then, with every mass set to 25 u, melted the middle of the stack at 5000 K, held it at 3200 K for 4.5 ps, cooled it to 1400 K in 9 ps and then to 100 K, and relaxed it. r²SCAN at 500 eV (PAW, Γ point, dipole correction) then relaxed it for up to 12 steps, towards 0.12 eV/Å. Atoms tagged 0 stayed where the potentials put them, and those tagged 2 moved as one body. The undoped stacks' and crystalline oxides' values were calculated beforehand in the DFT code, with the same PAW files. A threshold shift is the vacuum step of a blank, which is the same stack with a layer of HfO₂, less this stack's.", "check_against_measurements": "This method missed its check: for six elements, differences between mean shifts were 0.32 V off, where 0.25 was allowed and predicting no change gives 0.44. That supports a large change's direction, and not its size. The other quantities are unchecked. No measured shift was compared for Cs. No measured shift was compared for Ga.", "limits": "There is no silicon channel, gate metal or fixed charge, and the layer was put at the interface by hand. The potentials have no explicit long-range electrostatics. PET-MAD's energies favour large dipoles more than r²SCAN's do, so it probably exaggerates differences between layers. The slab's free faces can set its gap. The melt's height is fixed by an assumed volume for each oxide, which the added thickness mostly repeats.", "note": "This is one small glass. Its step scatters from glass to glass by 0.6 to 1.2 V, depending on the layer, so only the mean of many is a prediction. A state's shares are as the DFT code divides it among the atoms, and another division would give other shares.", "zero_of_the_shifts": "The blank only adds HfO₂ to HfO₂, which should shift nothing, yet its vacuum step lies 0.26 ± 0.05 V from that of the stack with no layer, for an unknown cause. So the zero of these shifts is unsure by about that much, and those from the blank were mostly more negative than the measured ones.", "threshold_shift_of_all_cells_V": {"mean": -1.679, "standard_error": 0.126, "cells": 123, "mean_from_the_stack_with_no_layer": -1.419}, "r2SCAN": {"vacuum_step_hafnia_less_silica_eV": 1.857, "slab_gap_eV": 1.941, "highest_filled_state_shares": {"O": 0.96, "Si": 0.0, "Hf": 0.04, "Cs": 0.0, "Ga": 0.0}, "lowest_empty_state_shares": {"O": 0.62, "Si": 0.35, "Hf": 0.0, "Cs": 0.03, "Ga": 0.0}, "threshold_shift_V": -3.417, "largest_force_left_eV_per_angstrom": 0.113, "dopants": {"Cs": {"effective_coordination_number": 4.61, "oxygen_bond_angstrom": 2.982, "share_of_its_oxygens_on_Si": 0.4, "share_of_its_oxygens_on_Hf": 0.6}, "Ga": {"effective_coordination_number": 3.87, "oxygen_bond_angstrom": 1.847, "share_of_its_oxygens_on_Si": 0.12, "share_of_its_oxygens_on_Hf": 0.88}}, "Si_O_Si_bridges": 47, "oxygens_on_one_Si": 2, "O_O_bonds": 0}, "structure_from_the_learned_potentials": {"cell_angstrom": [10.5, 10.5, 30.0], "elements": "O O Si O O O O Si Si O O Si O O O Si O O Si Si Si O O Si O O O Si O O Si Si O O O O O Si Si O O O Si Si O O Si O O Si O O O O O O O O O Si O Si Si O O O O Si Si O O Si O Hf O Hf O Hf Hf O O Hf Hf O O O O Hf O O O O O O O Hf O Hf O Hf O Hf O O Hf O O Hf O O O Hf O Hf O O O O O Hf O O O Hf O O O O Hf Hf O Hf Hf Hf O O O Hf O O O O O Hf Cs Cs Cs O Cs O Cs O O Cs Ga O O Ga", "tags": "01110100010100111001001000001100110001001010111011101010000110101111011111221112112122221122211211111212211122222222111112111212122112122221122211111111111111", "positions_angstrom": [[2.293, 9.936, 7.199], [6.235, 0.237, 10.583], [5.233, 7.674, 12.147], [3.794, 2.29, 9.33], [10.026, 10.475, 7.404], [8.144, 8.762, 9.54], [7.614, 9.796, 6.095], [3.198, 8.731, 6.605], [0.568, 2.601, 8.672], [3.353, 1.263, 12.492], [9.346, 1.275, 5.307], [3.281, 10.247, 11.682], [1.461, 1.271, 8.68], [9.196, 4.045, 5.439], [5.317, 2.469, 11.421], [6.522, 6.165, 9.819], [6.533, 8.06, 12.915], [6.15, 9.936, 8.251], [1.002, 10.329, 8.099], [6.602, 3.595, 11.541], [3.392, 6.002, 7.481], [3.493, 7.612, 7.758], [4.496, 6.288, 12.772], [0.441, 7.893, 5.804], [5.853, 1.203, 6.289], [0.282, 7.858, 7.446], [1.754, 5.787, 7.547], [6.083, 5.442, 6.746], [8.044, 6.455, 10.408], [3.854, 0.129, 10.236], [0.398, 6.431, 8.256], [9.341, 2.633, 6.228], [6.348, 4.608, 10.326], [3.112, 3.866, 11.138], [2.081, 8.043, 5.532], [0.166, 2.857, 7.13], [4.703, 9.292, 6.123], [3.124, 3.708, 9.474], [6.062, 10.117, 6.635], [10.09, 9.16, 5.223], [3.995, 3.698, 13.492], [6.029, 2.026, 8.75], [4.994, 5.043, 13.72], [9.2, 10.286, 5.999], [0.663, 9.56, 9.513], [1.554, 3.784, 9.152], [0.28, 9.841, 11.056], [9.614, 5.577, 7.661], [9.897, 0.699, 11.421], [3.813, 2.803, 12.157], [9.88, 2.766, 9.747], [6.267, 6.156, 8.19], [5.012, 5.468, 15.238], [4.55, 5.86, 6.28], [1.69, 9.877, 11.859], [10.116, 6.56, 5.293], [7.469, 5.895, 5.973], [5.995, 3.833, 6.75], [8.076, 2.392, 7.208], [5.029, 1.296, 9.866], [4.075, 8.924, 12.226], [9.087, 5.544, 6.084], [8.957, 1.721, 10.517], [3.85, 4.76, 8.451], [9.83, 8.547, 11.493], [6.38, 4.357, 12.969], [5.494, 7.193, 10.554], [9.113, 7.664, 10.278], [6.465, 2.39, 7.232], [7.914, 2.621, 11.434], [10.483, 6.842, 9.765], [7.228, 10.107, 9.455], [5.908, 7.341, 17.472], [8.174, 0.573, 20.562], [4.681, 0.43, 22.767], [8.173, 1.692, 24.346], [4.992, 9.624, 18.933], [1.13, 5.939, 20.606], [4.699, 3.165, 20.215], [6.419, 2.843, 24.775], [4.083, 2.77, 18.381], [9.896, 8.393, 19.53], [9.919, 4.278, 23.244], [10.015, 1.683, 20.931], [4.68, 5.68, 22.762], [9.926, 0.402, 24.72], [1.17, 0.436, 22.763], [4.675, 6.94, 24.343], [3.221, 4.44, 21.113], [6.2, 4.51, 21.099], [9.929, 8.093, 24.773], [8.177, 8.408, 22.96], [4.678, 8.407, 22.955], [1.174, 4.426, 19.254], [8.304, 7.126, 19.01], [4.674, 1.692, 24.346], [6.55, 9.722, 21.105], [4.492, 6.128, 20.735], [9.804, 9.72, 21.121], [7.948, 2.997, 17.362], [6.529, 4.226, 16.953], [1.171, 1.693, 24.345], [9.818, 3.723, 17.256], [1.17, 3.16, 22.954], [1.172, 6.943, 24.34], [2.872, 9.755, 21.153], [0.597, 6.851, 18.664], [0.536, 5.345, 17.183], [6.43, 0.402, 24.718], [4.673, 3.154, 22.951], [2.923, 5.65, 24.705], [9.926, 9.53, 23.247], [8.169, 5.686, 22.763], [2.922, 4.273, 23.241], [8.171, 3.159, 22.956], [1.165, 5.683, 22.76], [6.068, 1.682, 20.401], [2.777, 7.047, 20.549], [8.301, 4.351, 19.251], [1.319, 0.55, 20.518], [9.929, 7.008, 20.989], [2.923, 8.09, 24.771], [3.294, 1.672, 20.602], [4.669, 0.118, 20.624], [9.928, 4.504, 21.16], [6.424, 5.651, 24.719], [0.897, 9.71, 19.082], [6.423, 8.092, 24.777], [6.598, 8.387, 19.061], [6.429, 9.526, 23.249], [8.181, 0.435, 22.765], [9.986, 3.171, 19.602], [8.082, 5.772, 20.564], [6.422, 4.277, 23.246], [1.137, 1.923, 18.872], [9.921, 2.844, 24.773], [2.923, 0.401, 24.714], [8.175, 6.94, 24.347], [2.922, 2.842, 24.771], [0.223, 6.372, 15.634], [4.598, 5.282, 18.921], [1.176, 8.41, 22.949], [9.92, 5.652, 24.715], [2.926, 9.526, 23.246], [2.948, 8.192, 17.553], [7.9, 6.761, 15.193], [4.713, 1.946, 15.863], [8.246, 9.66, 19.024], [1.397, 6.282, 13.059], [8.346, 0.775, 9.383], [10.335, 0.464, 16.648], [6.282, 7.08, 20.555], [2.136, 4.255, 16.767], [7.343, 0.194, 13.508], [5.434, 5.585, 17.267], [8.492, 1.806, 18.927], [7.744, 1.681, 16.008], [2.339, 3.229, 18.281]]}, "structure_after_r2SCAN": {"cell_angstrom": [10.5, 10.5, 30.0], "elements": "O O Si O O O O Si Si O O Si O O O Si O O Si Si Si O O Si O O O Si O O Si Si O O O O O Si Si O O O Si Si O O Si O O Si O O O O O O O O O Si O Si Si O O O O Si Si O O Si O Hf O Hf O Hf Hf O O Hf Hf O O O O Hf O O O O O O O Hf O Hf O Hf O Hf O O Hf O O Hf O O O Hf O Hf O O O O O Hf O O O Hf O O O O Hf Hf O Hf Hf Hf O O O Hf O O O O O Hf Cs Cs Cs O Cs O Cs O O Cs Ga O O Ga", "tags": "01110100010100111001001000001100110001001010111011101010000110101111011111221112112122221122211211111212211122222222111112111212122112122221122211111111111111", "positions_angstrom": [[2.293, 9.936, 7.199], [6.244, 0.201, 10.576], [5.274, 7.545, 12.146], [3.79, 2.239, 9.248], [10.026, 10.475, 7.404], [8.127, 8.711, 9.514], [7.614, 9.796, 6.095], [3.198, 8.731, 6.605], [0.568, 2.601, 8.672], [3.4, 1.165, 12.45], [9.346, 1.275, 5.307], [3.351, 10.152, 11.656], [1.461, 1.271, 8.68], [9.196, 4.045, 5.439], [5.326, 2.398, 11.334], [6.529, 6.082, 9.819], [6.634, 7.901, 12.804], [6.15, 9.936, 8.251], [1.002, 10.329, 8.099], [6.644, 3.488, 11.463], [3.392, 6.002, 7.481], [3.493, 7.612, 7.758], [4.557, 6.188, 12.824], [0.441, 7.893, 5.804], [5.853, 1.203, 6.289], [0.282, 7.858, 7.446], [1.754, 5.787, 7.547], [6.083, 5.442, 6.746], [8.047, 6.409, 10.396], [3.873, 0.076, 10.194], [0.398, 6.431, 8.256], [9.341, 2.633, 6.228], [6.428, 4.495, 10.228], [3.142, 3.766, 11.115], [2.081, 8.043, 5.532], [0.166, 2.857, 7.13], [4.703, 9.292, 6.123], [3.142, 3.66, 9.456], [6.062, 10.117, 6.635], [10.09, 9.16, 5.223], [4.093, 3.591, 13.451], [6.029, 2.026, 8.75], [5.118, 4.902, 13.696], [9.2, 10.286, 5.999], [0.716, 9.508, 9.476], [1.567, 3.774, 9.14], [0.35, 9.784, 11.022], [9.614, 5.577, 7.661], [10.022, 0.677, 11.337], [3.851, 2.71, 12.147], [9.858, 2.757, 9.71], [6.267, 6.156, 8.19], [5.293, 5.218, 15.207], [4.55, 5.86, 6.28], [1.753, 9.773, 11.823], [10.116, 6.56, 5.293], [7.469, 5.895, 5.973], [5.995, 3.833, 6.75], [8.076, 2.392, 7.208], [5.036, 1.267, 9.858], [4.136, 8.822, 12.189], [9.087, 5.544, 6.084], [8.999, 1.661, 10.492], [3.85, 4.76, 8.451], [9.844, 8.534, 11.456], [6.459, 4.263, 12.86], [5.448, 7.041, 10.544], [9.095, 7.632, 10.279], [6.465, 2.39, 7.232], [7.948, 2.516, 11.409], [10.477, 6.824, 9.756], [7.228, 10.069, 9.464], [6.609, 6.72, 17.188], [8.858, -0.12, 20.164], [5.372, -0.325, 22.367], [8.864, 0.936, 23.946], [5.676, 8.939, 18.556], [1.842, 5.203, 20.221], [5.37, 2.451, 19.839], [7.11, 2.088, 24.375], [4.758, 2.043, 17.981], [10.603, 7.671, 19.145], [10.61, 3.522, 22.844], [10.686, 0.955, 20.528], [5.371, 4.924, 22.362], [10.617, -0.354, 24.32], [1.86, -0.32, 22.362], [5.366, 6.184, 23.943], [3.886, 3.719, 20.712], [6.89, 3.772, 20.702], [10.619, 7.337, 24.373], [8.867, 7.652, 22.56], [5.368, 7.651, 22.554], [1.846, 3.714, 18.828], [8.992, 6.45, 18.652], [5.364, 0.936, 23.946], [7.245, 8.992, 20.689], [5.197, 5.416, 20.381], [10.512, 8.992, 20.72], [8.571, 2.452, 17.02], [7.22, 3.733, 16.39], [1.861, 0.937, 23.945], [10.468, 3.026, 16.811], [1.86, 2.404, 22.553], [1.863, 6.187, 23.94], [3.556, 9.024, 20.738], [1.296, 6.13, 18.256], [1.213, 4.631, 16.795], [7.12, -0.354, 24.318], [5.363, 2.398, 22.551], [3.613, 4.895, 24.305], [10.616, 8.774, 22.846], [8.859, 4.93, 22.363], [3.612, 3.517, 22.841], [8.861, 2.403, 22.555], [1.855, 4.928, 22.36], [6.745, 0.969, 20.015], [3.48, 6.315, 20.136], [8.979, 3.697, 18.822], [2.003, -0.195, 20.131], [10.647, 6.278, 20.597], [3.614, 7.334, 24.371], [3.962, 0.955, 20.2], [5.342, -0.589, 20.244], [10.612, 3.767, 20.749], [7.114, 4.895, 24.319], [1.578, 9.01, 18.661], [7.114, 7.336, 24.376], [7.308, 7.746, 18.768], [7.119, 8.77, 22.849], [8.872, -0.321, 22.364], [10.664, 2.441, 19.218], [8.777, 5.075, 20.188], [7.112, 3.521, 22.846], [1.808, 1.212, 18.488], [10.611, 2.088, 24.373], [3.614, -0.355, 24.313], [8.865, 6.184, 23.947], [3.613, 2.086, 24.371], [0.798, 5.696, 15.27], [5.314, 4.511, 18.587], [1.866, 7.654, 22.549], [10.61, 4.896, 24.315], [3.617, 8.77, 22.846], [3.649, 7.582, 17.151], [8.445, 6.282, 14.993], [5.335, 1.505, 15.454], [8.965, 8.995, 18.616], [1.537, 6.067, 12.759], [8.372, 0.709, 9.371], [10.929, -0.168, 16.332], [6.978, 6.357, 20.2], [2.788, 3.51, 16.354], [7.92, -0.244, 13.462], [6.097, 4.988, 17.005], [9.122, 1.169, 18.546], [8.307, 1.09, 15.711], [3.013, 2.514, 17.898]]}, "run_times": ["melt and quench of 2 cells with the learned potential PET-MAD, 64 runs (158 atoms): 3,193 to 6,081 s each on 4 vCPUs (AMD EPYC).", "r²SCAN relaxation, 125 runs (158 atoms): 126 to 1,366 s each on 16 vCPUs (AMD EPYC, Intel Xeon).", "HSE06 single point, 4 runs (158 atoms): 643 to 978 s each on 16 vCPUs (AMD EPYC, Intel Xeon)."]}